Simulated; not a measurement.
{"formula": "Ba3Ca2Si2N6", "space_group": "C2/c", "property": "electronic permittivity and Born charges", "method": {"name": "HSE06 perturbation theory, with the ions held, on the structure from r²SCAN", "program": "dft", "known_error": "In our tests of HSE06 on 19 crystals without moments, the electronic permittivity was typically 2% from the measured one, and at worst 35% too low."}, "notes": ["Those differ slightly, which adds to the error of any difference between the runs, and can by itself fail a check.", "The indices and the reflectance, at normal incidence, hold well below the gap and above the vibrations, and the polarisability is by Clausius and Mossotti's relation. A single permittivity is a mean over directions, and the single index and the reflectance follow from the mean electronic permittivity. The principal indices are listed lowest first, and the birefringence is their spread.", "Tensors have x along a and y in the plane of a and b, and a Born tensor is that of the atom at its site's listed position, with a row for each direction of the field. An element's sites are numbered in the structure's order.", "The structure's stability wasn't tested in HSE06.", "The remaining notes are on the crystal's structure and ground state.", "The gap in r²SCAN is typically 20 to 30% too narrow, by our tests."], "caution": "Some of these results are doubtful; see the notes after them.", "values": {"electronic_permittivity": 4.98, "refractive_index": 2.23, "principal_refractive_indices": [2.21, 2.232, 2.25], "birefringence": 0.04, "reflectance_below_the_gap": 0.145, "electronic_polarisability_Å3_per_formula_unit": 30.4, "electronic_permittivity_tensor": [[5.06, 0, -0.03], [0, 4.98, 0], [-0.03, 0, 4.89]], "born_charges_e": [{"site": "Ba1", "mean": 2.65, "tensor": [[2.59, 0, -0.09], [0, 2.47, 0], [-0.08, 0, 2.88]]}, {"site": "Ba2", "mean": 2.66, "tensor": [[2.67, -0.03, -0.11], [-0.15, 3.11, -0.1], [-0.07, -0.12, 2.19]]}, {"site": "Ca", "mean": 2.21, "tensor": [[2.27, -0.3, 0.11], [-0.35, 1.9, 0.46], [0, 0.46, 2.48]]}, {"site": "Si", "mean": 2.57, "tensor": [[2.83, -0.18, -0.05], [-0.19, 2.06, -0.79], [-0.15, -0.74, 2.82]]}, {"site": "N1", "mean": -2.96, "tensor": [[-3.25, 0.65, -0.32], [0.44, -2.76, 0.14], [-0.21, 0.11, -2.86]]}, {"site": "N2", "mean": -2.94, "tensor": [[-3.36, -0.4, 0.52], [-0.33, -2.5, 0.42], [0.57, 0.49, -2.95]]}, {"site": "N3", "mean": -2.87, "tensor": [[-2.45, -0.23, -0.09], [-0.23, -3.05, 0.2], [-0.09, 0.23, -3.12]]}]}, "structure": {"cell": {"a": 10.06, "b": 6.833, "c": 13.288, "beta": 101.51}, "sites": [["Ba", "4e", 0, 0.0964, 0.25], ["Ba", "8f", 0.0599, 0.2373, 0.9923], ["Ca", "8f", 0.152, 0.4406, 0.7174], ["Si", "8f", 0.221, 0.3511, 0.4205], ["N", "8f", 0.0637, 0.4535, 0.3707], ["N", "8f", 0.1671, 0.1036, 0.6613], ["N", "8f", 0.2126, 0.0908, 0.4461]], "relaxed_in": "r²SCAN", "starting_structure": "a calculated one from the Materials Project"}, "ground_state": {"method": "r²SCAN", "program": "dft", "energy_above_hull_meV_per_atom": 0, "magnetic_order": "none"}, "notes_on_the_results": {"notes": ["The field's k-mesh was a little too coarse. So HSE06's response is corrected by two thirds of the change that r²SCAN shows from that mesh to a converged one, since HSE06's electronic permittivity changed by about that share in our tests. Uncorrected, the mean electronic permittivity is 4.92."]}, "run_times": {"this_property": ["HSE06 single point (26 atoms, 15 k-points): 24 s on 16 vCPUs (AMD EPYC).", "HSE06 DFPT permittivity and Born charges with their ground state (26 atoms, 15 k-points): 21 min on 32 vCPUs (AMD EPYC).", "r²SCAN DFPT permittivity and Born charges with their ground state (26 atoms, 15 k-points): 1.9 min on 16 vCPUs (AMD EPYC).", "r²SCAN DFPT permittivity and Born charges with their ground state (26 atoms, 36 k-points, further k-points of its own for the field's response): 27 s on 16 vCPUs (AMD EPYC).", "Together these used 12 vCPU-hours."]}}